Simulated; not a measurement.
{"material": "amorphous Al₅₈Zr₄₂ oxide", "family": "optical oxide films and glasses", "design": {"base": "Zr", "second": "Al", "second_percent": 58, "third": null, "third_percent": 0, "fourth": null, "fourth_percent": 0}, "nominal_atomic_percent": {"Al": 21.4, "O": 63.1, "Zr": 15.5}, "method": "One cell of this glass, which learned potentials quenched from the melt and DFT then relaxed. One cell's values scatter about the glass's. Springs kept the hot anions from pairing. So fast a quench leaves more disorder than a real glass has, and the composition may really crystallise or unmix. VASP then calculated the cells in r²SCAN+rVV10 at one k-point, without spin. A cell counts as relaxed if no force is over 0.15 eV/Å. A learned potential proposes how the ions follow a strain or a field, and directions in which it slides are pinned. That can leave one cell's modulus a fifth too high. The moduli are Voigt's averages, an upper bound. Neighbours are counted within 1.32 times the cation's usual distance to its three nearest anions, and their means are over the cations. The mean bond length averages each kind of bond's median. The formation energy is from the elements' crystals and molecules, whose runs had their own cutoff and k-meshes, with no correction. The electrons' responses are plain r²SCAN's. The spectrum is of independent electrons on a finer mesh, with the empty bands raised by HSE06's shift. Tauc's line is fitted where α is 30,000 to 200,000 per cm, and no gap is given where it ends well below the cells' lowest transitions. The index is at 633 nm, from ε∞ in a finite field, with that spectrum's dispersion.", "check_against_measurements": {"summary": "Against measurements on dense films and bulk glasses of oxides and oxynitrides, this method's mean error, and its root-mean-square error in a change, were: density 1% low and 5% (45 cases); Young's modulus 18% low and 21% (29 cases); index 1% high and 3% (34 cases); dielectric constant κ 3% low and 37% (76 cases); Tauc gap 13% low and 23% (31 cases, and 1 with no value). Over amorphous materials of all sorts, they were 1% high and 2% for 50 bond lengths, and 1% high and 13% for 53 coordination numbers. No formation energy or thermal conductivity was compared.", "properties": {"density": {"bar": "met", "least_change_taken_as_resolved": "12%"}, "Young's modulus": {"bar": "missed, with an error in a change of 21% (23% among films), against a bar of 11% and 64% for predicting no change", "least_change_taken_as_resolved": "26%"}, "refractive index": {"bar": "missed, with an error in a change of 4.1% among films, against a bar of 3.5% and 19% for predicting no change", "least_change_taken_as_resolved": "7%"}, "dielectric constant κ": {"bar": "missed, with an error in a change of 37% (45% among films), against a bar of 15% and 90% for predicting no change", "least_change_taken_as_resolved": "57%"}, "Tauc gap": {"bar": "missed, with an error in a change of 23%, against a bar of 9% and 39% for predicting no change", "least_change_taken_as_resolved": "26%"}, "mean bond length": {"bar": "missed, with an error in a change of 2.7% among films, against a bar of 2% and 22% for predicting no change", "least_change_taken_as_resolved": "4%"}, "mean coordination number": {"bar": "missed, with an error in a change of 13% (15% among films), against a bar of 10% and 69% for predicting no change", "least_change_taken_as_resolved": "17%"}}}, "known_limit": "In the comparison with measurements, five of nine films with much La or Zr had a calculated κ of 1.6 to 1.8 times the measured one, though two of LaLuO₃ had a third too little. So a rise in κ that comes from adding either may not be real.", "atoms_in_the_cell": {"Al": 22, "O": 63, "Zr": 15}, "density_g_per_cm3": 4.428, "youngs_modulus_gpa": 152.691, "mean_coordination": 5.541, "mean_bond_length_angstrom": 1.984, "formation_energy_ev_per_atom": -3.42, "bulk_modulus_gpa": 137.831, "shear_modulus_gpa": 58.041, "failures": [], "structure_from_the_learned_potential": {"cubic_cell_side_angstrom": 10.377, "positions_angstrom": {"Al": [[5.611, 9.383, 9.386], [2.234, 6.448, 5.254], [3.715, 6.644, 9.219], [10.043, 6.083, 7.133], [8.108, 4.195, 9.248], [0.02, 0.269, 3.307], [0.168, 3.0, 7.549], [5.082, 0.786, 1.598], [10.321, 7.394, 4.27], [8.058, 8.446, 3.808], [2.403, 1.032, 10.13], [8.085, 7.131, 9.353], [2.857, 9.494, 2.287], [5.959, 5.912, 7.449], [7.813, 8.134, 6.507], [1.699, 2.961, 2.225], [2.264, 6.398, 1.792], [6.687, 3.363, 1.799], [4.959, 0.722, 6.962], [5.184, 2.318, 9.441], [10.009, 0.056, 6.01], [6.743, 3.128, 6.651]], "O": [[3.014, 2.586, 3.423], [0.607, 6.454, 0.985], [10.027, 9.189, 4.458], [9.35, 1.067, 4.655], [4.354, 8.774, 2.951], [1.65, 6.832, 3.6], [2.697, 5.77, 10.302], [4.249, 5.673, 7.874], [4.09, 10.11, 5.644], [5.673, 3.768, 3.386], [9.822, 1.395, 7.295], [9.86, 3.322, 9.249], [7.919, 2.207, 2.505], [3.871, 2.075, 6.337], [8.66, 7.029, 7.632], [9.965, 0.166, 1.603], [8.482, 7.196, 5.085], [1.408, 2.252, 0.613], [2.552, 7.72, 8.474], [10.154, 4.109, 1.381], [1.836, 10.367, 3.423], [8.533, 0.808, 10.05], [5.339, 3.35, 8.002], [6.927, 9.32, 5.059], [1.121, 2.587, 5.718], [9.822, 4.376, 6.595], [1.399, 10.309, 6.181], [1.698, 10.0, 9.285], [7.268, 8.941, 8.967], [4.901, 7.735, 9.941], [0.634, 6.839, 5.877], [4.148, 6.176, 2.059], [7.798, 9.853, 2.769], [6.463, 4.815, 6.178], [8.732, 9.613, 6.89], [9.532, 8.35, 9.97], [4.436, 9.724, 8.054], [2.893, 4.807, 5.461], [9.321, 7.57, 2.74], [6.51, 1.3, 6.312], [0.608, 6.249, 8.613], [5.385, 2.394, 0.852], [7.466, 7.449, 0.769], [6.123, 7.509, 6.67], [7.708, 3.048, 5.046], [0.309, 2.244, 3.051], [7.114, 5.131, 2.099], [5.997, 0.876, 8.815], [2.303, 8.209, 1.257], [6.914, 5.634, 8.881], [3.491, 1.991, 9.142], [5.443, 0.964, 3.276], [3.252, 7.738, 5.826], [6.613, 7.411, 3.373], [7.796, 2.901, 8.008], [2.237, 4.617, 2.264], [9.01, 5.613, 10.004], [4.958, 6.119, 4.533], [7.689, 3.32, 0.316], [5.95, 9.793, 0.786], [1.68, 3.768, 8.208], [9.147, 4.996, 3.76], [3.412, 0.374, 1.136]], "Zr": [[9.016, 5.853, 1.695], [2.543, 1.327, 4.948], [8.022, 0.751, 8.137], [6.975, 5.368, 4.215], [5.089, 8.205, 4.87], [3.41, 3.816, 7.31], [2.721, 9.191, 7.188], [8.294, 9.483, 0.793], [9.692, 3.255, 4.689], [1.101, 8.033, 9.931], [9.442, 2.225, 0.971], [5.507, 7.575, 1.596], [7.159, 1.02, 4.16], [3.899, 4.608, 3.545], [0.801, 4.795, 9.995]]}}, "structure_relaxed_by_dft": {"cubic_cell_side_angstrom": 10.365, "positions_angstrom": {"Al": [[5.593, 9.374, 9.377], [2.232, 6.442, 5.245], [3.708, 6.632, 9.21], [10.028, 6.07, 7.13], [8.094, 4.191, 9.24], [0.013, 0.255, 3.299], [0.18, 2.987, 7.532], [5.076, 0.788, 1.605], [10.299, 7.352, 4.252], [8.062, 8.458, 3.81], [2.399, 1.036, 10.115], [8.065, 7.127, 9.339], [2.846, 9.477, 2.278], [5.944, 5.903, 7.439], [7.793, 8.124, 6.5], [1.677, 2.975, 2.215], [2.266, 6.388, 1.784], [6.682, 3.37, 1.823], [4.95, 0.729, 6.96], [5.182, 2.325, 9.434], [9.994, 0.045, 6.004], [6.745, 3.127, 6.648]], "O": [[3.003, 2.574, 3.399], [0.612, 6.449, 0.973], [9.984, 9.154, 4.45], [9.347, 1.055, 4.648], [4.334, 8.767, 2.95], [1.642, 6.825, 3.59], [2.71, 5.736, 10.292], [4.235, 5.666, 7.858], [4.083, 10.106, 5.637], [5.673, 3.754, 3.393], [9.798, 1.395, 7.273], [9.852, 3.307, 9.242], [7.922, 2.221, 2.519], [3.878, 2.08, 6.314], [8.636, 7.006, 7.616], [9.964, 0.149, 1.586], [8.441, 7.155, 5.069], [1.403, 2.247, 0.609], [2.557, 7.719, 8.475], [10.183, 4.094, 1.382], [1.824, 10.339, 3.416], [8.507, 0.806, 10.041], [5.337, 3.34, 7.98], [6.943, 9.315, 5.075], [1.131, 2.594, 5.728], [9.802, 4.37, 6.599], [1.392, 10.298, 6.157], [1.68, 10.003, 9.272], [7.244, 8.922, 8.945], [4.894, 7.724, 9.929], [0.626, 6.822, 5.866], [4.143, 6.175, 2.062], [7.799, 9.867, 2.773], [6.458, 4.811, 6.169], [8.75, 9.574, 6.907], [9.503, 8.337, 9.949], [4.427, 9.707, 8.043], [2.892, 4.804, 5.451], [9.296, 7.56, 2.725], [6.513, 1.29, 6.314], [0.608, 6.261, 8.602], [5.39, 2.394, 0.858], [7.455, 7.436, 0.761], [6.106, 7.496, 6.656], [7.714, 3.041, 5.055], [0.306, 2.23, 3.045], [7.11, 5.148, 2.131], [5.979, 0.873, 8.811], [2.305, 8.195, 1.238], [6.894, 5.625, 8.877], [3.49, 1.994, 9.128], [5.431, 0.957, 3.286], [3.251, 7.728, 5.813], [6.596, 7.448, 3.37], [7.783, 2.895, 8.017], [2.24, 4.619, 2.269], [9.0, 5.603, 9.986], [4.962, 6.12, 4.52], [7.694, 3.343, 0.342], [5.941, 9.781, 0.788], [1.675, 3.767, 8.204], [9.199, 5.005, 3.755], [3.408, 0.371, 1.129]], "Zr": [[9.032, 5.833, 1.686], [2.548, 1.325, 4.932], [8.009, 0.735, 8.123], [6.976, 5.423, 4.223], [5.078, 8.222, 4.861], [3.403, 3.808, 7.3], [2.712, 9.177, 7.172], [8.279, 9.468, 0.8], [9.689, 3.254, 4.685], [1.084, 8.04, 9.912], [9.436, 2.217, 0.964], [5.502, 7.562, 1.59], [7.154, 1.028, 4.166], [3.9, 4.593, 3.54], [0.811, 4.784, 9.972]]}}, "run_times": ["melt and quench on the learned potential PET-MAD-S 1.6 (with VASP's single points, to correct its pressure), 6 runs (100 to 103 atoms): 4,070 to 10,480 s each on 4 vCPUs (AMD EPYC, Intel Xeon).", "r²SCAN+rVV10 relaxation in VASP, 6 runs (100 to 103 atoms): 272 to 569 s each on 16 vCPUs (AMD EPYC).", "r²SCAN response to a field in VASP, 4 runs (103 atoms): 1,199 to 1,817 s each on 16 vCPUs (AMD EPYC).", "r²SCAN+rVV10 force constants in VASP, 4 runs (103 atoms): 474 to 586 s each on 16 vCPUs (AMD EPYC, Intel Xeon).", "r²SCAN+rVV10 elastic constants in VASP, 5 runs (100 to 103 atoms): 753 to 1,162 s each on 16 vCPUs (AMD EPYC, Intel Xeon).", "HSE06 levels in VASP, 4 runs (103 atoms): 171 to 226 s each on 16 vCPUs (AMD EPYC, Intel Xeon).", "r²SCAN optical spectrum in VASP, 4 runs (103 atoms): 536 to 667 s each on 16 vCPUs (AMD EPYC).", "r²SCAN+rVV10 elastic constants in VASP, with no result: 850 s on 16 vCPUs (AMD EPYC)."]}